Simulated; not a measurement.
{"formula": "SrTe2", "space_group": "Pnma", "property": "orbital make-up of the electronic states", "method": {"name": "r²SCAN+rVV10, with Löwdin's projections of the states", "program": "our DFT code", "known_error": "In our tests on 61 crystals, our DFT code and VASP agreed within 0.05 eV on a centre and 1 point on a share nine times in ten, but another choice of orbitals often changes a share by 10 to 60% of itself, and typically moves a centre by 0.1 eV, or by 0.3 for an early metal's d and 0.7 for a metal's p."}, "notes": ["Our DFT code projects the states on free atoms' orbitals, made orthogonal by Löwdin's method, and our own script averages over energy, so counts and shares are approximate.", "A shell's centre is the mean energy of the middle 80% of its filled states, over all its element's atoms, and its marks are the means around their 10% and 90% points. Its count includes its share of the bonds, so a formally empty shell has one too.", "Energies are from the valence-band top, and states are counted down to −17 eV. A shell may have gaps between its marks, so its centre is a mean and needn't be a level. Weight in a distant band can pull a mark far out, and the centre too.", "The shares of the highest filled and the lowest empty state are means over any states that are degenerate with them. Those within 0.3 eV can differ, since a flatter band nearby can outweigh that state.", "The rest of the states lies in shells that aren't named, such as most elements' outer s, or in no orbital, as between the atoms. Most metals' empty p shells aren't projected on, so their neighbours' counts and shares take in part of that weight.", "The empty d shell of Sr is projected on for the shares, and not for the counts.", "The d shell of Sr is wide enough to take in part of the neighbours' states, so its weight in the filled states can be too high.", "These states are calculated without spin–orbit coupling, which would split Te 5p.", "The remaining notes are on the crystal's structure and ground state.", "Without spin–orbit coupling, a narrow gap in r²SCAN+rVV10 of a compound of Sb, Te, Hg or Tl can be too wide as well as too narrow.", "With spin–orbit coupling a gap in r²SCAN+rVV10 is usually too narrow, so it needn't be nearer the real one than the gap without."], "values": {"filled_shells": {"Te 5s": {"electrons_per_atom": 1.9, "centre_eV": -10.65, "lower_mark_eV": -12.5, "upper_mark_eV": -7.9}, "Te 5p": {"electrons_per_atom": 4.7, "centre_eV": -2.24, "lower_mark_eV": -4.5, "upper_mark_eV": -0.7}}, "shares_within_0.3_eV_of_the_valence_band_top_percent": {"Te 5p": 84, "Sr 4d": 8, "Te 5s": 6, "the rest": 3}, "shares_within_0.3_eV_of_the_conduction_band_bottom_percent": {"Te 5p": 80, "Sr 4d": 11, "Te 5s": 4, "the rest": 6}, "shares_of_the_highest_filled_state_percent": {"Te 5p": 88, "Sr 4d": 5, "Te 5s": 4, "the rest": 2}, "shares_of_the_lowest_empty_state_percent": {"Te 5p": 75, "Te 5s": 9, "Sr 4d": 6, "the rest": 11}}, "structure": {"cell": {"a": 8.038, "b": 4.42, "c": 11.132}, "sites": [["Sr", "4c", 0.1926, 0.25, 0.1495], ["Te", "4c", 0.1084, 0.25, 0.4541], ["Te", "4c", 0.12, 0.25, 0.8396]], "relaxed_in": "r²SCAN+rVV10", "starting_structure": "a calculated one from the Alexandria database"}, "ground_state": {"method": "r²SCAN+rVV10", "program": "our DFT code", "energy_above_hull_meV_per_atom": 33, "magnetic_order": "none"}, "notes_on_the_results": {"notes": ["The remaining notes are on the crystal's structure and ground state.", "Another structure of this formula, one built by analogy with a form of BaTe₂, in space group I4/mcm, lies 20 meV per atom below the crystal."]}, "run_times": {"this_property": ["Our DFT code, r²SCAN+rVV10 single point with density of states, 2 runs (12 atoms, 84 k-points, 455-point k-mesh for the density of states): 30 s each on 16 vCPUs (AMD EPYC).", "Of these, the runs added for the analysis of the shells (methods run: r²SCAN+rVV10) used 8.0 vCPU-minutes.", "Of these, the runs added for the analysis of the band edges (methods run: r²SCAN+rVV10) used 8.0 vCPU-minutes.", "A calculation may also rest on runs that weren't added for it."]}}